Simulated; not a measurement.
{"material": "amorphous SiO₂/largely crystalline HfO₂ with an oxide layer of 75% B and 25% La", "family": "dipole layers between amorphous silica and largely crystalline hafnia", "design": {"dopant": "B", "codopant": "La", "share": 25}, "added_cations_1e14_per_cm2": {"B": 5.44, "La": 1.81}, "method": "Learned potentials made this structure. NEP89 quenched the two films, and PET-MAD relaxed them, and then, with every mass set to 25 u, melted the middle of the stack at 5000 K, held it at 3200 K for 4.5 ps, cooled it to 1400 K in 9 ps and then to 100 K, and relaxed it. r²SCAN at 500 eV (PAW, Γ point, dipole correction) then relaxed it for up to 12 steps, towards 0.12 eV/Å. Atoms tagged 0 stayed where the potentials put them, and those tagged 2 moved as one body. The undoped stacks' and crystalline oxides' values were calculated beforehand in the DFT code, with the same PAW files. A threshold shift is the vacuum step of a blank, which is the same stack with a layer of HfO₂, less this stack's.", "check_against_measurements": "This method missed its check: for six elements, differences between mean shifts were 0.32 V off, where 0.25 was allowed and predicting no change gives 0.44. That supports a large change's direction, and not its size. The other quantities are unchecked.", "limits": "There is no silicon channel, gate metal or fixed charge, and the layer was put at the interface by hand. The potentials have no explicit long-range electrostatics. PET-MAD's energies favour large dipoles more than r²SCAN's do, so it probably exaggerates differences between layers. The slab's free faces can set its gap. The melt's height is fixed by an assumed volume for each oxide, which the added thickness mostly repeats.", "note": "This is one small glass. Its step scatters from glass to glass by 0.6 to 1.2 V, depending on the layer, so only the mean of many is a prediction. A state's shares are as the DFT code divides it among the atoms, and another division would give other shares.", "zero_of_the_shifts": "The blank only adds HfO₂ to HfO₂, which should shift nothing, yet its vacuum step lies 0.26 ± 0.05 V from that of the stack with no layer, for an unknown cause. So the zero of these shifts is unsure by about that much, and those from the blank were mostly more negative than the measured ones.", "threshold_shift_of_all_cells_V": {"mean": -0.348, "standard_error": 0.078, "cells": 126, "mean_from_the_stack_with_no_layer": -0.085}, "r2SCAN": {"vacuum_step_hafnia_less_silica_eV": -0.852, "slab_gap_eV": 4.267, "highest_filled_state_shares": {"O": 0.94, "Si": 0.0, "Hf": 0.05, "B": 0.0, "La": 0.0}, "lowest_empty_state_shares": {"O": 0.49, "Si": 0.02, "Hf": 0.36, "B": 0.03, "La": 0.1}, "threshold_shift_V": -0.571, "largest_force_left_eV_per_angstrom": 0.256, "dopants": {"B": {"effective_coordination_number": 2.94, "oxygen_bond_angstrom": 1.371, "share_of_its_oxygens_on_Si": 0.5, "share_of_its_oxygens_on_Hf": 0.25}, "La": {"effective_coordination_number": 4.54, "oxygen_bond_angstrom": 2.355, "share_of_its_oxygens_on_Si": 0.18, "share_of_its_oxygens_on_Hf": 0.64}}, "Si_O_Si_bridges": 42, "oxygens_on_one_Si": 12, "O_O_bonds": 0}, "structure_from_the_learned_potentials": {"cell_angstrom": [10.5, 10.5, 29.0], "elements": "O O Si O O O O O O Si Si O Si Si Si O O O Si O O O Si O O O Si Si O O Si O O O Si O Si O O Si O O O O O Si O Si O Si Si O O Si Si Si O O O O O Si O O O O Si Si O O O O Hf Hf O Hf O O Hf O Hf O O Hf Hf O Hf O Hf O O O O O O Hf O O O O O Hf O Hf O O Hf Hf O O Hf O O O O O O O O O Hf O O O O Hf O O Hf Hf Hf O O Hf O Hf Hf O O O O O Hf O O O O B O B B O O La O O B O O La O B B O", "tags": "10000100011111010100010000011110100100011101110110011100100100010010101011121212111122212122221111112211112121212221212212112212111122222222112211111111111111111111", "positions_angstrom": [[5.302, 4.091, 10.242], [2.27, 1.735, 8.477], [4.449, 5.534, 6.279], [8.019, 7.15, 5.286], [8.524, 3.012, 6.511], [0.405, 4.625, 10.643], [5.318, 6.712, 5.538], [0.569, 9.319, 8.727], [6.514, 10.289, 7.777], [2.842, 0.797, 9.65], [2.471, 7.646, 12.0], [5.754, 8.778, 9.814], [9.397, 1.193, 12.318], [4.527, 6.37, 15.843], [6.81, 8.898, 8.594], [4.962, 2.849, 18.301], [5.598, 1.404, 5.914], [8.326, 9.03, 9.21], [6.651, 0.181, 6.179], [6.735, 7.722, 7.484], [9.37, 0.597, 7.93], [6.518, 8.778, 12.375], [8.494, 4.187, 7.624], [1.124, 5.967, 8.402], [9.398, 8.479, 6.977], [2.342, 7.92, 7.255], [1.857, 1.486, 6.889], [9.562, 3.798, 10.303], [3.897, 1.786, 10.394], [4.85, 7.941, 15.862], [7.772, 6.116, 11.532], [7.057, 4.287, 8.324], [7.555, 5.616, 13.037], [2.818, 5.676, 6.185], [5.484, 4.293, 8.669], [4.045, 3.488, 12.383], [4.62, 2.615, 6.412], [8.17, 0.663, 5.742], [8.886, 5.684, 7.207], [5.603, 8.01, 11.239], [1.7, 9.079, 12.18], [6.314, 6.566, 10.966], [1.88, 10.378, 6.657], [3.849, 1.49, 16.079], [9.435, 2.387, 11.16], [1.602, 5.431, 9.908], [4.791, 5.529, 7.874], [7.152, 5.658, 14.574], [8.668, 7.508, 11.633], [1.972, 9.331, 7.89], [1.638, 6.504, 6.936], [8.395, 4.882, 10.707], [8.775, 1.753, 13.703], [3.937, 3.39, 10.779], [9.27, 1.555, 6.607], [6.573, 7.714, 5.864], [1.96, 6.799, 10.713], [0.367, 1.914, 6.33], [4.869, 4.063, 5.679], [8.6, 10.326, 11.841], [4.868, 2.918, 8.013], [9.285, 6.987, 6.325], [3.149, 9.836, 8.882], [10.05, 2.482, 16.105], [9.59, 3.572, 8.652], [6.321, 9.27, 5.392], [8.156, 8.868, 12.408], [9.541, 9.507, 8.233], [1.713, 0.501, 10.758], [3.066, 2.214, 6.092], [2.809, 4.335, 10.044], [0.346, 6.641, 5.934], [8.375, 4.428, 19.426], [1.485, 4.742, 19.629], [9.123, 5.363, 17.61], [3.161, 0.777, 22.176], [5.514, 7.992, 18.885], [8.411, 9.868, 21.698], [4.966, 6.119, 19.204], [6.66, 7.463, 23.711], [6.553, 1.738, 18.456], [2.101, 6.774, 13.313], [6.783, 5.695, 19.921], [8.072, 2.49, 15.464], [10.16, 6.024, 22.188], [3.157, 4.65, 23.661], [8.414, 3.36, 23.284], [7.854, 4.358, 15.191], [4.912, 8.611, 23.282], [2.937, 8.579, 19.431], [1.412, 7.14, 21.895], [4.909, 1.895, 21.891], [4.911, 7.142, 21.893], [3.159, 9.9, 23.644], [0.851, 5.393, 14.867], [8.538, 9.667, 19.634], [10.075, 0.6, 19.95], [10.061, 5.821, 20.045], [6.682, 0.189, 20.016], [2.966, 1.643, 13.393], [10.159, 7.462, 23.71], [3.161, 6.023, 22.188], [10.277, 3.417, 19.068], [3.192, 2.016, 18.144], [4.764, 5.733, 17.323], [1.157, 5.814, 17.894], [6.66, 6.027, 22.185], [4.614, 9.627, 19.655], [10.165, 2.21, 23.704], [7.762, 7.037, 15.249], [8.411, 8.614, 23.282], [3.153, 5.873, 20.055], [8.416, 4.619, 21.705], [1.415, 1.894, 21.886], [1.406, 9.866, 21.697], [2.532, 3.174, 19.543], [6.663, 9.906, 23.654], [8.197, 8.146, 18.343], [4.916, 9.867, 21.698], [10.166, 4.652, 23.662], [1.391, 9.745, 19.431], [3.161, 2.207, 23.711], [9.8, 7.903, 15.955], [8.757, 8.755, 13.944], [4.906, 4.616, 21.705], [4.91, 3.359, 23.286], [1.886, 3.235, 16.914], [6.661, 4.653, 23.656], [0.386, 4.498, 16.585], [9.962, 1.699, 18.148], [9.964, 7.102, 18.359], [7.283, 2.88, 19.884], [8.409, 7.143, 21.893], [10.163, 0.775, 22.178], [6.661, 2.213, 23.707], [1.411, 8.61, 23.282], [6.661, 0.777, 22.179], [3.163, 7.46, 23.714], [10.16, 9.904, 23.653], [8.412, 1.894, 21.891], [10.26, 8.521, 19.882], [3.118, 0.6, 19.917], [1.414, 3.359, 23.284], [1.411, 4.615, 21.702], [8.067, 2.819, 17.534], [0.394, 0.561, 12.667], [5.101, 0.101, 18.005], [1.304, 10.356, 11.865], [5.575, 5.638, 14.822], [5.022, 1.764, 15.456], [1.993, 6.063, 14.487], [0.709, 8.655, 17.586], [0.749, 9.764, 15.428], [6.443, 9.025, 16.844], [5.087, 2.384, 14.221], [6.309, 1.472, 16.008], [0.336, 8.863, 16.275], [3.04, 6.003, 15.357], [4.078, 7.909, 11.774], [1.592, 1.319, 15.103], [1.296, 0.78, 17.931], [8.83, 7.874, 14.979], [4.001, 2.472, 13.329], [8.384, 0.33, 17.933]]}, "structure_after_r2SCAN": {"cell_angstrom": [10.5, 10.5, 29.0], "elements": "O O Si O O O O O O Si Si O Si Si Si O O O Si O O O Si O O O Si Si O O Si O O O Si O Si O O Si O O O O O Si O Si O Si Si O O Si Si Si O O O O O Si O O O O Si Si O O O O Hf Hf O Hf O O Hf O Hf O O Hf Hf O Hf O Hf O O O O O O Hf O O O O O Hf O Hf O O Hf Hf O O Hf O O O O O O O O O Hf O O O O Hf O O Hf Hf Hf O O Hf O Hf Hf O O O O O Hf O O O O B O B B O O La O O B O O La O B B O", "tags": "10000100011111010100010000011110100100011101110110011100100100010010101011121212111122212122221111112211112121212221212212112212111122222222112211111111111111111111", "positions_angstrom": [[5.296, 4.093, 10.239], [2.27, 1.735, 8.477], [4.449, 5.534, 6.279], [8.019, 7.15, 5.286], [8.524, 3.012, 6.511], [0.438, 4.62, 10.646], [5.318, 6.712, 5.538], [0.569, 9.319, 8.727], [6.514, 10.289, 7.777], [2.848, 0.797, 9.646], [2.544, 7.64, 11.985], [5.751, 8.799, 9.8], [9.404, 1.145, 12.211], [4.749, 5.956, 15.694], [6.81, 8.898, 8.594], [4.93, 2.774, 18.154], [5.598, 1.404, 5.914], [8.328, 9.015, 9.202], [6.651, 0.181, 6.179], [6.735, 7.722, 7.484], [9.37, 0.597, 7.93], [6.596, 8.769, 12.328], [8.494, 4.187, 7.624], [1.124, 5.967, 8.402], [9.398, 8.479, 6.977], [2.342, 7.92, 7.255], [1.857, 1.486, 6.889], [9.602, 3.792, 10.286], [3.909, 1.79, 10.372], [5.007, 7.528, 15.558], [7.799, 6.085, 11.486], [7.057, 4.287, 8.324], [7.525, 5.517, 12.955], [2.818, 5.676, 6.185], [5.484, 4.293, 8.669], [3.877, 3.578, 12.309], [4.62, 2.615, 6.412], [8.17, 0.663, 5.742], [8.886, 5.684, 7.207], [5.65, 8.011, 11.213], [1.748, 9.061, 12.124], [6.366, 6.578, 10.895], [1.88, 10.378, 6.657], [3.826, 1.63, 15.948], [9.495, 2.366, 11.1], [1.619, 5.434, 9.891], [4.791, 5.529, 7.874], [7.526, 5.562, 14.55], [8.726, 7.452, 11.623], [1.972, 9.331, 7.89], [1.638, 6.504, 6.936], [8.426, 4.866, 10.654], [8.665, 1.68, 13.536], [3.901, 3.405, 10.716], [9.27, 1.555, 6.607], [6.573, 7.714, 5.864], [2.015, 6.774, 10.716], [0.367, 1.914, 6.33], [4.869, 4.063, 5.679], [8.656, 10.284, 11.661], [4.868, 2.918, 8.013], [9.285, 6.987, 6.325], [3.149, 9.836, 8.882], [10.031, 2.263, 15.862], [9.59, 3.572, 8.652], [6.321, 9.27, 5.392], [8.231, 8.86, 12.315], [9.541, 9.507, 8.233], [1.709, 0.508, 10.74], [3.066, 2.214, 6.092], [2.812, 4.325, 9.908], [0.346, 6.641, 5.934], [8.346, 4.457, 19.234], [1.452, 4.767, 19.363], [9.0, 5.463, 17.454], [3.16, 0.838, 21.928], [5.461, 7.94, 18.634], [8.41, 9.93, 21.45], [4.935, 6.082, 19.069], [6.659, 7.525, 23.463], [6.563, 1.75, 18.188], [2.273, 6.79, 13.318], [6.789, 5.753, 19.729], [8.119, 2.536, 15.288], [10.16, 6.086, 21.94], [3.156, 4.712, 23.413], [8.414, 3.421, 23.036], [8.62, 4.436, 14.983], [4.912, 8.673, 23.034], [2.963, 8.608, 19.291], [1.412, 7.202, 21.647], [4.909, 1.956, 21.643], [4.911, 7.204, 21.645], [3.158, 9.962, 23.396], [1.057, 5.303, 14.732], [8.541, 9.752, 19.381], [10.095, 0.654, 19.72], [10.086, 5.898, 19.821], [6.673, 0.225, 19.763], [2.922, 1.64, 13.272], [10.159, 7.524, 23.462], [3.16, 6.085, 21.94], [10.224, 3.463, 18.936], [3.114, 2.077, 18.021], [4.693, 5.506, 17.248], [1.046, 5.812, 17.6], [6.659, 6.088, 21.937], [4.658, 9.642, 19.398], [10.164, 2.271, 23.456], [7.956, 7.055, 15.045], [8.41, 8.676, 23.034], [3.086, 5.929, 19.816], [8.415, 4.68, 21.457], [1.414, 1.956, 21.638], [1.406, 9.927, 21.449], [2.563, 3.23, 19.44], [6.662, 9.968, 23.406], [8.202, 8.235, 18.075], [4.916, 9.928, 21.45], [10.165, 4.714, 23.414], [1.413, 9.74, 19.226], [3.16, 2.268, 23.463], [10.021, 7.848, 15.734], [8.88, 8.858, 13.841], [4.906, 4.678, 21.457], [4.91, 3.421, 23.038], [1.63, 3.228, 16.89], [6.661, 4.714, 23.408], [0.199, 4.522, 16.334], [10.027, 1.759, 17.947], [9.956, 7.148, 18.164], [7.244, 2.905, 19.631], [8.409, 7.205, 21.645], [10.162, 0.836, 21.93], [6.66, 2.274, 23.459], [1.41, 8.671, 23.034], [6.66, 0.839, 21.931], [3.163, 7.522, 23.466], [10.16, 9.966, 23.405], [8.412, 1.956, 21.643], [10.231, 8.587, 19.655], [3.16, 0.631, 19.646], [1.413, 3.42, 23.036], [1.41, 4.676, 21.454], [8.103, 2.924, 17.304], [0.379, 0.503, 12.633], [5.21, -0.007, 17.696], [1.32, 10.327, 11.832], [6.077, 5.175, 15.093], [4.996, 1.896, 15.31], [2.248, 5.848, 14.323], [0.84, 8.602, 17.425], [1.244, 9.478, 15.213], [6.412, 8.861, 16.595], [5.03, 2.46, 14.05], [6.288, 1.653, 15.837], [0.637, 8.72, 16.078], [3.422, 5.436, 14.919], [4.138, 7.929, 11.744], [1.615, 1.187, 15.005], [1.32, 0.743, 17.708], [9.021, 7.909, 14.811], [3.912, 2.525, 13.218], [8.434, 0.425, 17.695]]}, "run_times": ["melt and quench of 2 cells with the learned potential PET-MAD, 64 runs (164 atoms): 2,804 to 8,060 s each on 4 vCPUs (AMD EPYC, Intel Xeon).", "r²SCAN relaxation, 128 runs (164 atoms): 140 to 1,223 s each on 16 vCPUs (AMD EPYC, Intel Xeon).", "HSE06 single point, 4 runs (164 atoms): 433 to 554 s each on 16 vCPUs (AMD EPYC)."]}